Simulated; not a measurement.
{"formula": "VO(SO4)·3H2O", "space_group": "P2_1/c", "property": "a calculation that gave no result", "of": {"calculation": "magnetocrystalline anisotropy", "settings": {"functional": "r2SCAN", "self-consistent": false}}, "method": {"name": "magnetocrystalline anisotropy, for the crystal as relaxed in r²SCAN+U+rVV10 (U = 1 eV on V)", "program": "dft"}, "notes": ["The remaining notes are on the crystal's structure and ground state.", "r²SCAN+U+rVV10 can choose the wrong magnetic order, or give one to a crystal that really has none.", "A U can give moments to a compound with one d electron that really has none, as it does the metal SrVO₃, and VO₂, whose ions really pair."], "caution": "The crystal's structure or ground state is in some doubt; see the notes after the results.", "structure": {"cell": {"a": 7.283, "b": 7.296, "c": 12.02, "beta": 108.91}, "sites": [["V", "4e", 0.1937, 0.2217, 0.1257], ["H", "4e", 0.0272, 0.0134, 0.3774], ["H", "4e", 0.1489, 0.5237, 0.2431], ["H", "4e", 0.3135, 0.5156, 0.0209], ["H", "4e", 0.3279, 0.1544, 0.4449], ["H", "4e", 0.4325, 0.7583, 0.3239], ["H", "4e", 0.4831, 0.7136, 0.7074], ["S", "4e", 0.261, 0.6403, 0.488], ["O", "4e", 0.0688, 0.6955, 0.4961], ["O", "4e", 0.1035, 0.0335, 0.6649], ["O", "4e", 0.1783, 0.0942, 0.2287], ["O", "4e", 0.2449, 0.096, 0.4836], ["O", "4e", 0.2612, 0.6492, 0.3664], ["O", "4e", 0.3058, 0.049, 0.0339], ["O", "4e", 0.4088, 0.7334, 0.0634], ["O", "4e", 0.4699, 0.1877, 0.7073]], "relaxed_in": "r²SCAN+U+rVV10 (U = 1 eV on V)", "starting_structure": "a measured one from the Crystallography Open Database"}, "ground_state": {"method": "r²SCAN+U+rVV10", "program": "dft", "energy_above_hull_meV_per_atom": 2, "magnetic_order": "ferromagnetic", "kind_of_order_is_decided_in_this_method": false}, "notes_on_the_results": {"notes": ["The anisotropy is not settled, since second variation couldn't be solved, and self-consistent runs alone aren't made for an order of so low a symmetry. The finest k-mesh has 24 points, with a smearing of 0.05 eV.", "The remaining notes are on the crystal's structure and ground state.", "The magnetic order is undecided, since the lowest states are too close to rank with confidence."]}, "run_times": {"this_calculation": ["r²SCAN single point with force-theorem magnetic anisotropy, stopped by an error (64 atoms, 24 k-points, spin-polarised): 2.2 min on 16 vCPUs (Intel Xeon).", "r²SCAN single point (64 atoms, 24 k-points, spin-polarised): 75 s on 16 vCPUs (Intel Xeon).", "pymatgen, Ewald sums of magnetic dipoles: 1 s on 4 vCPUs (Intel Xeon).", "Together these used 56 vCPU-minutes."]}}